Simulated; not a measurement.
{"formula": "SrPdPtO6", "space_group": "P312", "property": "electronic permittivity and Born charges", "method": {"name": "HSE06 perturbation theory, with the ions held, on the structure from r²SCAN, in its magnetic order", "program": "dft", "known_error": "In our tests of HSE06 on 15 magnetic insulators, beside four in which it gave no value or didn't finish, the electronic permittivity was typically 6% from the measured one, and no crystal's mean error was much over 10%, except in two compounds of Eu, whose values were 20 and 51% too high, but no tested crystal had a moment on a 4d or 5d metal."}, "notes": ["The indices and the reflectance, at normal incidence, hold well below the gap and above the vibrations, and the polarisability is by Clausius and Mossotti's relation. A single permittivity is a mean over directions, and the single index and the reflectance follow from the mean electronic permittivity. The principal indices are listed lowest first, and the birefringence is their spread.", "Tensors have x along a and y in the plane of a and b, and a Born tensor is that of the atom at its site's listed position, with a row for each direction of the field.", "The structure's stability wasn't tested in HSE06.", "The remaining notes are on the crystal's structure and ground state.", "With spin–orbit coupling a gap in r²SCAN is usually too narrow, so it needn't be nearer the real one than the gap without.", "The magnetic orders were compared without spin–orbit coupling, which is strong on Pt, and can change which is lowest.", "r²SCAN can choose the wrong magnetic order, or give one to a crystal that really has none."], "caution": "Some of these results are doubtful; see the notes after them.", "structure": {"cell": {"a": 5.203, "c": 5.373}, "sites": [["Sr", "1a", 0, 0, 0], ["Pd", "1d", "1/3", "2/3", 0.5], ["Pt", "1f", "2/3", "1/3", 0.5], ["O", "6l", 0.3747, 0.0034, 0.7018]], "relaxed_in": "r²SCAN", "starting_structure": "a calculated one from the Alexandria database"}, "values": {"electronic_permittivity": 11.0, "refractive_index": 3.32, "principal_refractive_indices": [2.053, 3.803, 3.803], "birefringence": 1.749, "reflectance_below_the_gap": 0.289, "electronic_polarisability_Å3_per_formula_unit": 23.2, "electronic_permittivity_tensor": [[14.5, 0, 0], [0, 14.5, 0], [0, 0, 4.22]], "born_charges_e": [{"site": "Sr", "mean": 3.1, "tensor": [[2.46, 0, 0], [0, 2.46, 0], [0, 0, 4.36]]}, {"site": "Pd", "mean": 2.8, "tensor": [[3.95, 0, 0], [0, 3.95, 0], [0, 0, 0.5]]}, {"site": "Pt", "mean": 6.04, "tensor": [[7.74, 0, 0], [0, 7.74, 0], [0, 0, 2.66]]}, {"site": "O", "mean": -1.99, "tensor": [[-0.98, 1.01, 0.71], [-1.01, -3.74, 0.81], [0.48, 0.27, -1.25]]}]}, "ground_state": {"method": "r²SCAN", "program": "dft", "energy_above_hull_meV_per_atom": 82, "magnetic_order": "antiferromagnetic"}, "notes_on_the_results": {"notes": ["Where the gap without exact exchange is narrow or closed, as it is here, HSE06's electronic permittivity can be far off.", "Spin–orbit coupling closes the gap in r²SCAN, so these values, which leave it out, may be far off.", "The remaining notes are on the crystal's structure and ground state.", "Without a U, the gap in r²SCAN of a compound with moments on an open d shell can be several times too narrow."]}, "run_times": {"this_property": ["HSE06 single point (18 atoms, 48 k-points, spin-polarised): 98 s on 16 vCPUs (Intel Xeon).", "HSE06 DFPT permittivity and Born charges with their ground state (18 atoms, 48 k-points, further k-points of its own for the field's response, spin-polarised): 16 min on 32 vCPUs (Intel Xeon).", "Together these used 9.2 vCPU-hours."]}}